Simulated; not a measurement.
{"formula": "C20H11ClN2O3", "space_group": "P-1", "property": "orbital make-up of the electronic states", "method": {"name": "r²SCAN+rVV10, with Löwdin's projections of the states", "program": "our DFT code", "known_error": "In our tests on 61 crystals, our DFT code and VASP agreed within 0.05 eV on a centre and 1 point on a share nine times in ten, but another choice of orbitals often changes a share by 10 to 60% of itself, and typically moves a centre by 0.1 eV, or by 0.3 for an early metal's d and 0.7 for a metal's p."}, "notes": ["Our DFT code projects the states on free atoms' orbitals, made orthogonal by Löwdin's method, and our own script averages over energy, so counts and shares are approximate.", "A shell's centre is the mean energy of the middle 80% of its filled states, over all its element's atoms, and its marks are the means around their 10% and 90% points. Its count includes its share of the bonds, so a formally empty shell has one too.", "What a shell has below the lowest energy that is counted, as in the 2s bands of N, O and F, is left out, so its count can be short.", "Energies are from the valence-band top, and states are counted down to −12 eV. A shell may have gaps between its marks, so its centre is a mean and needn't be a level. Weight in a distant band can pull a mark far out, and the centre too.", "The shares of the highest filled and the lowest empty state are means over any states that are degenerate with them. Those within 0.3 eV can differ, since a flatter band nearby can outweigh that state.", "The rest of the states lies in shells that aren't named, such as most elements' outer s, or in no orbital, as between the atoms."], "caution": "The crystal's structure or ground state is in some doubt; see the notes after the results.", "values": {"filled_shells": {"C 2p": {"electrons_per_atom": 2.6, "centre_eV": -5.26, "lower_mark_eV": -9.7, "upper_mark_eV": -1.4}, "H 1s": {"electrons_per_atom": 0.6, "centre_eV": -6.18, "lower_mark_eV": -9.9, "upper_mark_eV": -3.4}, "O 2p": {"electrons_per_atom": 4.3, "centre_eV": -4.54, "lower_mark_eV": -8.0, "upper_mark_eV": -1.4}, "N 2p": {"electrons_per_atom": 3.8, "centre_eV": -4.63, "lower_mark_eV": -8.9, "upper_mark_eV": -1.1}, "Cl 3p": {"electrons_per_atom": 5.1, "centre_eV": -3.56, "lower_mark_eV": -6.8, "upper_mark_eV": -1.7}}, "shares_within_0.3_eV_of_the_valence_band_top_percent": {"C 2p": 54, "N 2p": 36, "O 2p": 4, "H 1s": 2, "Cl 3p": 1, "the rest": 2}, "shares_within_0.3_eV_of_the_conduction_band_bottom_percent": {"C 2p": 64, "O 2p": 33, "N 2p": 1, "the rest": 2}, "shares_of_the_highest_filled_state_percent": {"C 2p": 53, "N 2p": 38, "O 2p": 3, "H 1s": 2, "Cl 3p": 1, "the rest": 2}, "shares_of_the_lowest_empty_state_percent": {"C 2p": 63, "O 2p": 33, "N 2p": 1, "the rest": 2}}, "structure": {"cell": {"a": 8.155, "b": 9.118, "c": 10.852, "alpha": 92.99, "beta": 95.35, "gamma": 112.23}, "sites": [["C", "2i", 0.0128, 0.2439, 0.1587], ["C", "2i", 0.01, 0.7355, 0.1893], ["C", "2i", 0.052, 0.2362, 0.0287], ["C", "2i", 0.0472, 0.7242, 0.067], ["C", "2i", 0.1271, 0.2171, 0.785], ["C", "2i", 0.1305, 0.7028, 0.8147], ["C", "2i", 0.1393, 0.8679, 0.5192], ["C", "2i", 0.164, 0.6906, 0.6821], ["C", "2i", 0.1899, 0.1903, 0.0022], ["C", "2i", 0.187, 0.6667, 0.0387], ["C", "2i", 0.1966, 0.007, 0.4607], ["C", "2i", 0.2285, 0.1821, 0.8808], ["C", "2i", 0.221, 0.6604, 0.9071], ["C", "2i", 0.2351, 0.8493, 0.6265], ["C", "2i", 0.2826, 0.598, 0.6708], ["C", "2i", 0.2974, 0.5443, 0.5514], ["C", "2i", 0.352, 0.1334, 0.5106], ["C", "2i", 0.3828, 0.576, 0.7718], ["C", "2i", 0.393, 0.9771, 0.6723], ["C", "2i", 0.4515, 0.1189, 0.6168], ["H", "2i", 0.0144, 0.7704, 0.4842], ["H", "2i", 0.033, 0.6241, 0.6288], ["H", "2i", 0.0891, 0.7062, 0.2625], ["H", "2i", 0.1206, 0.02, 0.3779], ["H", "2i", 0.1581, 0.2089, 0.6905], ["H", "2i", 0.2654, 0.1625, 0.0784], ["H", "2i", 0.3381, 0.1489, 0.8605], ["H", "2i", 0.3948, 0.2435, 0.4669], ["H", "2i", 0.4387, 0.5111, 0.1511], ["H", "2i", 0.4264, 0.784, 0.3435], ["H", "2i", 0.4325, 0.4874, 0.3083], ["O", "2i", 0.0961, 0.2072, 0.2428], ["O", "2i", 0.2701, 0.6224, 0.1181], ["O", "2i", 0.3536, 0.6083, 0.8905], ["N", "2i", 0.303, 0.5016, 0.4495], ["N", "2i", 0.4889, 0.4794, 0.2295], ["Cl", "2i", 0.4729, 0.0358, 0.1967]], "relaxed_in": "r²SCAN+rVV10", "starting_structure": "a measured one from the Crystallography Open Database"}, "ground_state": {"method": "r²SCAN+rVV10", "program": "our DFT code", "energy_above_hull_meV_per_atom": 311, "magnetic_order": "none"}, "notes_on_the_results": {"notes": ["The remaining notes are on the crystal's structure and ground state.", "Its volume ends 7% smaller than in the measured structure from which it began. The calculation leaves out thermal and zero-point expansion.", "In our tests on crystals of molecules, so narrow a gap in r²SCAN+rVV10 was typically 25 to 40% narrower than HSE06's, which may itself be too narrow."]}, "run_times": {"this_property": ["Our DFT code, r²SCAN+rVV10 single point with density of states (74 atoms, 48 k-points, 336-point k-mesh for the density of states): 7.1 min on 16 vCPUs (Intel Xeon)."]}}